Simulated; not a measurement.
{"formula": "CaSn2O3", "space_group": "Pnma", "property": "band gap", "method": {"name": "HSE06, without phonons or spin–orbit coupling, but for the values that name the coupling", "program": "dft", "known_error": "In our tests on 31 oxides and halides of Zn, Cd, Ga, In, Ge, Sn or Sb, HSE06's gap was nearly always narrower than the measured one, by 0.55 eV on average."}, "notes": ["HSE06's band edges were sought on its k-mesh, at points where the ground state's bands lie at or near their edges, and where its own levels pointed to a narrower gap. So a place that symmetry doesn't fix is usually taken from those bands, and is only rough.", "The change that spin–orbit coupling makes to the gap is from HSE06 made self-consistent with it.", "Coordinates of k are in the reciprocal axes of the conventional cell."], "structure": {"cell": {"a": 5.722, "b": 13.943, "c": 5.387}, "sites": [["Ca", "4c", 0.2269, 0.25, 0.0368], ["Sn", "8d", 0.2339, 0.6029, 0.0032], ["O", "4c", 0.3175, 0.25, 0.6193], ["O", "8d", 0.0074, 0.6429, 0.7196]], "relaxed_in": "r²SCAN+rVV10", "starting_structure": "a calculated one from the Open Quantum Materials Database"}, "values": {"band_gap_eV": 2.11, "gap_type": "indirect", "valence_top_at": "near k = (0, 0, 0.2)", "conduction_bottom_at": "Γ", "least_direct_gap_eV": 2.18, "least_direct_gap_at": "Γ", "band_gap_with_spin_orbit_eV": 2.1, "least_direct_gap_with_spin_orbit_eV": 2.18}, "ground_state": {"method": "r²SCAN+rVV10", "program": "dft", "energy_above_hull_meV_per_atom": 114, "band_gap_eV": 1.68, "band_gap_with_spin_orbit_eV": 1.67, "magnetic_order": "none"}, "notes_on_the_results": {"notes": ["At their nearest, the two edges' k-points lie 0.23 Å⁻¹ apart."]}, "run_times": {"this_property": ["HSE06 single point with band energies, 2 runs (24 atoms): 18 s (12 k-points, bands at 2 k-points) and 28 s (30 k-points, bands at 7 k-points) on 16 vCPUs (AMD EPYC).", "HSE06+SOC single point with band energies (24 atoms, 12 k-points, bands at 2 k-points): 91 s on 32 vCPUs (AMD EPYC).", "Together these used 61 vCPU-minutes."]}}